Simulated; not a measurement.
{"fragment": "cyclo[CH2CH2CH2CH2CH2CH2CH2CH]", "formula": "C8H15", "face": "η₂-CuAl(001)", "about": "Part of a network of reactions for the thermal atomic layer deposition of CuAl on itself. The slab was cut from the crystal at rev-vdW-DF2's lattice (a = 12.064, b = 4.085, c = 6.914 Å), and is 11.3 Å thick, with its lowest 70% of atoms held and Al and Cu outermost. That cell is monoclinic, with β = 124.9°. In rev-vdW-DF2 it had the lowest surface energy of 43 endings of 6 low-index faces that aren't polar, each in its smallest cell, at chemical potentials midway between those of the film's equilibria with its two neighbouring solids. In rev-vdW-DF2's tests of this slab with Cl, CO and an adatom, a finer k-mesh than the energies' moved an energy of adsorption by up to 0.02 eV (1.6%), a wider cell (where the site was the same) by 0.01 eV (1.1%), and more held layers by 0.05 eV (3.6%), where the percentages are of those energies' mean size. The film is taken to be this form of the crystal, though it may grow in another, or be amorphous.", "method": "Plane-wave PAW DFT. rev-vdW-DF2 made the structures and vibrations, from starts that learned potentials proposed, and r²SCAN+rVV10, optB88-vdW and RPBE are single points on those structures. optB88-vdW is close kin to rev-vdW-DF2, so their agreement shows little, and RPBE has no dispersion, so it binds large fragments too weakly. A star marks what is adsorbed. Each fragment is alone in its cell on a clean face, where a film that grows is crowded and rough. Energies are electronic, with no zero-point energy unless they say so. The slab is Al60Cu55, with its lowest 80 atoms held, in a cell of 1.23 nm² by 30 Å, with a dipole correction. Its k-mesh is 2×2 shifted for structures and 3×3 shifted for energies, which are extrapolated from a Gaussian smearing of 0.2 eV. Each energy had a search for lower electronic states. rev-vdW-DF2's also tested for a magnet, and the other methods have spin only where it found one. Free molecules and solids were relaxed in rev-vdW-DF2 too, in cells and meshes of their own, and each method has one cutoff for them and the slab. Atoms count as bonded within 1.22 times the sum of their covalent radii plus 0.1 Å, and hollows of different stacking aren't told apart. Wavenumbers are with the slab held still, so by the reduced mass the stretch of a bond to one of its atoms is too low, by up to about half where that atom is much the lighter.", "search": "The learned potential PET-MAD relaxed 112 starts, which were made by docking it at random sites. It then tried 96 changes to the lowest. Another learned potential relaxed 144 more starts. DFT relaxed 5 of the proposed structures.", "known_errors": ["Against 9 binding energies of H, O and small molecules on Ru, Rh and Ir, derived from measurements, the mean absolute error was 0.33 eV (29% of the mean size) in rev-vdW-DF2, 0.49 (43%) in r²SCAN+rVV10, 0.33 (29%) in optB88-vdW and 0.29 (25%) in RPBE. In rev-vdW-DF2, all of them were too strong. RPBE's error is mostly that of NH₃ and two alkanes, which it binds too weakly or not at all. In rev-vdW-DF2, 7 differences between them of over 0.2 eV (0.61 on average) were 25% off, and 100% had the right sign. So rev-vdW-DF2 missed our pass mark (0.2 eV and 25%, with differences under 50% off and 85% right in sign). Trends between faces are barely tested. No measured case had a halogen, a precursor or a large ligand, or was on Mo or a compound.", "A random 75 early fragments were searched again, about three times as hard and from another seed. In rev-vdW-DF2 that found a state over 0.1 eV lower (3% of a mean formation energy) in 6 of them, by at most 0.8 eV. The larger ones among them had had about 50 to 65 starts on PET-MAD, where later ones have 112."], "first_starts_that_became_something_else_on_PET-MAD": {"cyclo[CH2CH2CH2CH2CH2CH2CHCH]* + H*": 2}, "formation_energy_eV": {"reaction": "8 CH4(g) → cyclo[CH2CH2CH2CH2CH2CH2CH2CH]* + 8.5 H2(g)", "rev-vdW-DF2": 5.11, "r²SCAN+rVV10": 5.88, "optB88-vdW": 4.95, "RPBE": 7.42, "range": "2.47 eV, 42% of their mean size (0.93 eV without RPBE)", "signs": "agree"}, "in_rev-vdW-DF2": {"bonded": "C to 1 Al", "bonds_to_the_slab_Å": {"C1–Al(s)": [2.05]}, "own_bonds_Å": {"C1–C3": 1.53, "C3–C6": 1.54, "C6–C9": 1.54, "C9–C12": 1.53, "C12–C15": 1.53, "C15–C18": 1.54, "C1–C21": 1.53, "C18–C21": 1.54}, "bader_charge_e": -0.75, "bader_charges_e": {"C1": -0.57, "C3": 0.03, "C6": 0.04, "C9": 0.05, "C12": 0.04, "C15": 0.05, "C18": 0.04, "C21": 0.03}, "work_function_eV": {"clean": 4.09, "with_it": 3.94}, "largest_move_of_a_slab_atom_Å": 0.39, "poses_and_their_eV_above_it_on_the_structures_mesh": [["C to 1 Al", 0.0], ["C to 1 Al", 0.02], ["C to 1 Al", 0.05], ["C to 1 Al", 0.1]], "structure_Å": "C1 0.00 0.00 2.28; H2 -0.48 -0.82 2.85; C3 1.50 -0.05 2.60; H4 2.04 0.68 1.94; H5 1.87 -1.04 2.28; C6 1.96 0.21 4.05; H7 2.77 -0.49 4.29; H8 1.14 -0.05 4.74; C9 2.47 1.63 4.32; H10 3.48 1.71 3.88; H11 2.60 1.76 5.41; C12 1.64 2.78 3.76; H13 1.59 2.70 2.66; H14 2.19 3.72 3.94; C15 0.23 2.95 4.32; H16 -0.19 3.88 3.88; H17 0.28 3.14 5.41; C18 -0.77 1.81 4.05; H19 -0.60 0.97 4.74; H20 -1.78 2.19 4.28; C21 -0.77 1.29 2.59; H22 -0.39 2.12 1.94; H23 -1.82 1.13 2.28; Al(s) -0.36 -0.61 0.35"}, "run_times": ["a search for a fragment's poses with the learned potential PET-MAD (138 atoms): 1,187 s on 16 vCPUs (Intel Xeon).", "relaxations with a learned potential, and not DFT (138 atoms): 36 s on one shared H100.", "rev-vdW-DF2 relaxation of a slab, 6 runs (115 to 138 atoms): 109 to 1,459 s each on 16 vCPUs (AMD EPYC, Intel Xeon).", "rev-vdW-DF2 single point on a slab, with a search for lower electronic states, 3 runs (115 to 138 atoms): 36 to 521 s each on 16 vCPUs (AMD EPYC).", "r²SCAN+rVV10 single point on a slab, with a search for lower electronic states, 2 runs (115 to 138 atoms): 228 to 269 s each on 16 vCPUs (AMD EPYC).", "optB88-vdW single point on a slab, with a search for lower electronic states, 2 runs (115 to 138 atoms): 135 to 189 s each on 16 vCPUs (Intel Xeon).", "RPBE single point on a slab, with a search for lower electronic states, 2 runs (115 to 138 atoms): 60 to 85 s each on 16 vCPUs (AMD EPYC).", "rev-vdW-DF2 force constants of an adsorbate by finite differences in the DFT code, 4 runs (138 atoms): 990 to 1,755 s each on 16 vCPUs (AMD EPYC, Intel Xeon)."]}